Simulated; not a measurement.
{"formula": "LiAgPtF6", "space_group": "P-31c", "property": "Bader charges", "method": {"name": "r²SCAN, with Bader's analysis of the density", "program": "our DFT code", "known_error": "In our tests on over 100 crystals, our DFT code's and VASP's mean charges of an element differed by 0.01 e in the median, and by about 0.3 e at most, in perchlorates, where our DFT code's match a calculation with all the electrons."}, "notes": ["A Bader charge is not an oxidation state: in a salt it's usually smaller, and in an alloy it also counts how the atoms share the space.", "Our own script averages the atoms' charges, and gives any maximum of the density on a bond between two like atoms of a non-metal or metalloid to those atoms.", "The values leave out spin–orbit coupling.", "The remaining notes are on the crystal's structure and ground state.", "r²SCAN puts Cu's and Ag's filled d levels too high, so such a compound's gap is typically 1 to 2 eV too narrow, and can close."], "values": {"mean_charges_e": {"Li": 0.92, "Ag": 0.89, "Pt": 1.99, "F": -0.63}, "mean_basin_volumes_Å3": {"Li": 3.0, "Ag": 19.8, "Pt": 12.4, "F": 14.4}}, "structure": {"cell": {"a": 5.208, "c": 10.461}, "sites": [["Li", "2c", "1/3", "2/3", 0.25], ["Ag", "2b", 0, 0, 0], ["Pt", "2d", "2/3", "1/3", 0.25], ["F", "12i", 0.0118, 0.3619, 0.6475]], "relaxed_in": "r²SCAN", "starting_structure": "a calculated one from the Alexandria database"}, "ground_state": {"method": "r²SCAN", "program": "our DFT code", "energy_above_hull_meV_per_atom": 10, "magnetic_order": "none"}, "run_times": {"this_property": ["Our DFT code, r²SCAN single point with Bader charges (18 atoms, 196 k-points): 10 s on 4 vCPUs (AMD EPYC)."]}}